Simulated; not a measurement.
{"formula": "La2TeF4", "space_group": "R-3m", "property": "relaxed structure and formation energy", "method": {"name": "r²SCAN", "program": "dft", "known_error": "On oxides and halides in our tests, it missed measured formation enthalpies by 0.07 eV per atom and volumes by 1% on average. Its competing phases and elements may have used any of our builds. Put on one zero, their energies agreed within 0.13 meV per atom in nine of ten, but about one magnetic run in fifty ended in another state."}, "notes": ["A learned potential took the relaxation's first steps, and DFT finished it. No distortion of lower symmetry was looked for, except any that an order of spins or orbitals brings, so the crystal may be unstable against one.", "The values with spin–orbit coupling rest on a further run, with no atom moved. All the others leave it out.", "The hull is built from a list of measured and predicted phases of these elements, in the same method. Most of those were relaxed by a learned potential and then loosely by DFT, which in a few left the potential's cell as it was.", "A label such as F1 counts that element's sites, in the structure's order.", "The formation energy is relative to double hcp La, trigonal Te and F₂ molecules.", "Our list of phases has no other structure of this formula, so none was compared.", "The gap of a halide in r²SCAN is typically 25 to 35% too narrow, by our tests.", "With spin–orbit coupling a gap in r²SCAN is usually too narrow, so it needn't be nearer the real one than the gap without."], "values": {"formation_energy_eV_per_atom": -3.904, "energy_above_hull_meV_per_atom": 0, "cohesive_energy_eV_per_atom": 5.85, "band_gap_eV": 2.4, "gap_is_direct": true, "least_direct_gap_eV": 2.4, "density_g_per_cm3": 6.31, "volume_Å3_per_atom": 18.1, "magnetic_order": "none", "formation_energy_with_spin_orbit_eV_per_atom": -3.903, "band_gap_with_spin_orbit_eV": 2.16, "least_direct_gap_with_spin_orbit_eV": 2.16, "dimensions_of_bonding": 3, "is_polar": false, "nearest_neighbours_Å": {"La–F": 2.42, "La–Te": 3.38}, "neighbours": {"La": "7 F (1 at 2.42, 3 at 2.45 and 3 at 2.68 Å) and 3 Te at 3.38 Å", "Te": "6 La at 3.38 Å", "F1": "4 La (1 at 2.42 and 3 at 2.68 Å)", "F2": "3 La at 2.45 Å"}, "lowest_mixture_of_other_formulas": [{"formula": "LaF3", "space_group": "P-3c1", "share_of_atoms": 0.571, "formation_energy_eV_per_atom": -4.508, "structure_is_from": "the Materials Project"}, {"formula": "LaTeF", "space_group": "P-6m2", "share_of_atoms": 0.429, "formation_energy_eV_per_atom": -3.07, "structure_is_from": "OQMD"}], "energy_above_that_mixture_meV_per_atom": -12}, "structure": {"cell": {"a": 4.229, "c": 24.536}, "sites": [["La", "6c", 0, 0, 0.2384], ["Te", "3a", 0, 0, 0], ["F", "6c", 0, 0, 0.1396], ["F", "6c", 0, 0, 0.4356]], "relaxed_in": "r²SCAN", "before_relaxation": {"source": "a calculated one from the Alexandria database", "space_group": "R-3m", "cell": {"a": 4.247, "c": 24.644}, "sites": [["La", "6c", 0, 0, 0.2388], ["Te", "3a", 0, 0, 0], ["F", "6c", 0, 0, 0.1398], ["F", "6c", 0, 0, 0.4339]]}}, "notes_on_the_results": {"notes": ["Through its 3 Te and 7 F, La shares faces with 6 La, edges with 6 La, and corners with 3 La.", "The relaxed crystal is itself among the listed phases, one from Alexandria.", "No moments survive from a start with parallel spins.", "The band gap is direct, at the zone-boundary point k = (0, 0, 1.5). Here k is in the reciprocal axes of the conventional cell."]}, "run_times": {"relaxation_and_ground_state": ["The learned potential PET-MAD, first guess at the structure, which DFT may not use (7 atoms): 20 s on 4 vCPUs (AMD EPYC).", "r²SCAN single point, 3 runs (7 atoms): from 5 s (50 k-points) to 9 s (100 k-points, spin-polarised) on 4 vCPUs (AMD EPYC), summing to 21 s.", "r²SCAN relaxation (7 atoms, 100 k-points, 5 steps): 10 s on 4 vCPUs (AMD EPYC).", "r²SCAN single point with band energies, 2 runs (7 atoms, 100 k-points): 5 s (bands at 3 k-points) and 8 s (bands at 50 k-points) on 4 vCPUs (AMD EPYC).", "r²SCAN+SOC single point with band energies (7 atoms, 50 k-points, bands at 6 k-points): 8 s on 4 vCPUs (AMD EPYC).", "r²SCAN+SOC single point with band energies (7 atoms, 50 k-points, with a search for the band edges over many further k-points): 6 s on 16 vCPUs (AMD EPYC).", "Together these used 6.4 vCPU-minutes."]}}